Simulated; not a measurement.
{"formula": "Zr4AuInC2", "space_group": "P-6m2", "property": "Mössbauer parameters", "of": {"nucleus": "197Au"}, "method": {"name": "r²SCAN", "program": "dft", "known_error": "Those of linear gold(I) were 11 to 38% too small, and those of square-planar gold(III) up to 1.9 mm/s off, most of all where the measured one is near zero. These runs use the DFT code's usual PAW data, as the ground state did."}, "notes": ["The hyperfine field rests on the calculated magnetic order, leaves out its orbital and dipolar parts, which can be as large, and isn't given as a value. It has hardly been tested at this nucleus, and may be several times off.", "Spin–orbit coupling is left out, which can move the gradients at and beside Au and In. In our tests it moved some heavy elements' by next to nothing, and Bi's in Bi₂Se₃ by over half.", "The gradients are those of the magnetic state, whose order, uneven filling of the orbitals or slight distortion can give a site a gradient or an asymmetry that the structure's symmetry forbids.", "The line was fitted to shifts from −1.47 to +2.45 mm/s, so one outside that range may be further off."], "caution": "The crystal's structure or ground state is in some doubt; see the notes after the results.", "structure": {"cell": {"a": 3.35, "c": 14.584}, "sites": [["Zr", "2g", 0, 0, 0.3274], ["Zr", "2h", "1/3", "2/3", 0.1541], ["Au", "1a", 0, 0, 0], ["In", "1d", "1/3", "2/3", 0.5], ["C", "2i", "2/3", "1/3", 0.2426]], "relaxed_in": "r²SCAN", "starting_structure": "a calculated one from the Open Quantum Materials Database"}, "values": {"sites": {"Au": {"isomer_shift_mm_per_s": null, "quadrupole_splitting_mm_per_s": -3.18, "Vzz_1e21_V_per_m2": -30.0, "asymmetry": 0, "Vzz_axis": "along c", "contact_hyperfine_field_T": null}}}, "ground_state": {"method": "r²SCAN", "program": "dft", "energy_above_hull_meV_per_atom": 51, "magnetic_order": "ferromagnetic", "kind_of_order_is_decided_in_this_method": false}, "notes_on_the_results": {"notes": ["The parameters are for atoms at rest. Velocities are for the γ ray of 77.3 keV. The splitting has the sign of eQVzz, for the ground level's tabulated quadrupole moment Q of +547 mb (Stone, IAEA, INDC(NDS)-0833, 2021).", "At Au the isomer shift comes out as +6.29 mm/s.", "At Au the calculation gives a contact hyperfine field of −22.8 T, counted as positive along the crystal's net spin moment.", "By Löwdin's projections in the DFT code, Au's d orbitals hold 9.61 electrons, and dxy + dx²−y² − (dxz + dyz)/2 − dz² is +0.07, with z along the axis of Vzz. These counts move charge from anions to cations, so they compare only between sites with like neighbours, and to about 0.03 electron. A positive imbalance makes Vzz more positive, but uneven p orbitals, which aren't counted, often outweigh it.", "The isomer shift is against a source in Pt, from the density at the nucleus by a straight line that is fitted to the measured shifts of 12 sites. It misses those by nearly a fifth of their range, so the shift isn't given as a value.", "The remaining notes are on the crystal's structure and ground state.", "The magnetic order is undecided, since the lowest states are too close to rank with confidence. DFT often gives a metal weak moments that the real one lacks, so this one's may not be real."]}, "run_times": {"this_property": ["r²SCAN single point with electric field gradients (8 atoms, 3,456 k-points, spin-polarised): 4.7 min on 4 vCPUs (Intel Xeon).", "r²SCAN single point with electric field gradients on a coarser k-mesh as a check (8 atoms, 1,805 k-points, spin-polarised): 3.3 min on 4 vCPUs (Intel Xeon).", "r²SCAN single point (8 atoms, 900 k-points, spin-polarised): 2.0 min on 4 vCPUs (AMD EPYC).", "Together these used 40 vCPU-minutes."]}}